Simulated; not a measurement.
{"series": "Pd through openings in monolayer h-BN", "what_changes": "the opening", "about": "These values are gathered from the members' own records, and the series may have further members that aren't given here. A pair of members is compared in the methods that have both. The methods disagree on it if two put it in opposite orders, each by more than any stated margin, and it's otherwise too close to tell if one is within that margin. Signs are counted likewise. A percentage is null where the mean size is within the margin. Agreement between methods doesn't show that they're right.", "quantities": [{"quantity": "the barrier for one neutral atom to pass through, from where it lands on the upper face (0 where it falls into the opening; a low one can hide a deep trap, as it leaves out the energy to get away), in eV", "methods_and_checks": ["Plane-wave PAW DFT in our DFT code, on a neutral, free-standing sheet. r²SCAN+rVV10 (in TaS₂ and NbS₂, rev-vdW-DF2) relaxed the minima and paths, which the learned potential PET-MAD-S 1.6 proposed, and the other functionals are single points at its structures. The barriers are unchecked, as we found no measured one for a metal's passage through a known opening. Against related measurements, mostly on supported sheets or bulk crystals, r²SCAN+rVV10 missed two of our marks. Taking a top under the free atom's energy plus 0.3 eV as passable, it gave 4 of 5 reported outcomes (3 of them inferred with DFT's help), but not the only one that was blocked, Au at bilayer silica. For K on graphene it gave a binding 46% (0.46 eV) stronger, and a height just over 7% lower, than those on graphite, against marks of 25% and 7%. It met our marks on 6 bond lengths in graphene's holes (1.2% off on average; 4 are EXAFS fits of N-doped carbon powders) and on adatoms' sites and magnetism (5 of 6 right, but not Co's site). The search can miss a lower path or minimum. A second one, with other random starts and twice the effort, moved 5 of 58 random cases' barriers by over 0.1 eV: one down by 0.4 eV (53%), and four up by 8 to 14%. Another learned potential led DFT to a barrier over 0.1 eV lower in 2 of 27 (by 4 to 5%), and to such a deeper minimum in 1 of 28 (by 7% of its binding). Cells about twice as large moved 10 barriers by 0.05 eV on average (1.5% of their mean, but 45% of the smallest), and their binding energies by up to 7%, though the cases that depend most on the k-mesh weren't among them. In 4 cases VASP, on the same structures, differed by up to 0.02 eV in the barrier (at most 8%) and up to 0.13 eV in the binding energy (29% of that one)."], "members": [{"member": "a 21.8° tilt boundary of pentagons and heptagons, with B–B bonds", "r²SCAN+rVV10": 3.75, "HSE06+rVV10": 4.0, "rev-vdW-DF2": 3.72, "RPBE": 3.78}, {"member": "a 21.8° tilt boundary of pentagons and heptagons, with N–N bonds", "r²SCAN+rVV10": 3.11, "HSE06+rVV10": 3.94, "rev-vdW-DF2": 2.96, "RPBE": 2.75}, {"member": "no defect", "r²SCAN+rVV10": 6.98, "HSE06+rVV10": 7.57, "rev-vdW-DF2": 6.71, "RPBE": 6.47}, {"member": "a single B vacancy", "note": "In r²SCAN+rVV10 the opening holds the atom 4.6 eV more tightly than the perfect sheet does, so getting away costs more than passing.", "r²SCAN+rVV10": 1.57, "HSE06+rVV10": 1.65, "rev-vdW-DF2": 1.55, "RPBE": 1.65}, {"member": "a single B vacancy whose 3 rim atoms are replaced by O", "r²SCAN+rVV10": 2.41, "HSE06+rVV10": 2.68, "rev-vdW-DF2": 2.25, "RPBE": 2.02}, {"member": "a single N vacancy", "r²SCAN+rVV10": 3.78, "HSE06+rVV10": 3.91, "rev-vdW-DF2": 3.83, "RPBE": 3.95}, {"member": "a divacancy", "note": "In r²SCAN+rVV10 the opening holds the atom 5.1 eV more tightly than the perfect sheet does, so getting away costs more than passing.", "r²SCAN+rVV10": 0.77, "HSE06+rVV10": 0.75, "rev-vdW-DF2": 0.8, "RPBE": 0.87}, {"member": "a four-atom hole (one B and its three neighbours)", "note": "From above the atom relaxes as far as it does from below, so no barrier was found on the way in. What holds it back is the depth of its minimum. In r²SCAN+rVV10 the opening holds the atom 3.1 eV more tightly than the perfect sheet does, so getting away costs more than passing.", "r²SCAN+rVV10": 0.0}, {"member": "a four-atom hole (one N and its three neighbours)", "note": "In r²SCAN+rVV10 the cell's moment is 2 μB at the upper landing and 0 at the top, so the barrier assumes that the spin changes freely on the way. In r²SCAN+rVV10 the opening holds the atom 5.0 eV more tightly than the perfect sheet does, so getting away costs more than passing. The top is a crossing of two electronic states, and not a smooth saddle. Other functionals would put that crossing elsewhere, so their single points there are probably too low.", "r²SCAN+rVV10": 0.01, "HSE06+rVV10": 0.04, "rev-vdW-DF2": 0.03, "RPBE": 0.06}, {"member": "a four-atom hole (one N and its three neighbours) whose 6 rim atoms are replaced by O", "r²SCAN+rVV10": 0.05, "HSE06+rVV10": 0.09, "rev-vdW-DF2": 0.1, "RPBE": 0.23}, {"member": "a four-atom hole (one N and its three neighbours) whose 6 rim atoms each carry one H", "r²SCAN+rVV10": 0.5, "HSE06+rVV10": 0.63, "rev-vdW-DF2": 0.63, "RPBE": 0.8}, {"member": "a six-atom hole (one ring)", "note": "From above the atom relaxes as far as it does from below, so no barrier was found on the way in. What holds it back is the depth of its minimum. In r²SCAN+rVV10 the opening holds the atom 4.5 eV more tightly than the perfect sheet does, so getting away costs more than passing.", "r²SCAN+rVV10": 0.0}, {"member": "a six-atom hole (one ring) whose 6 rim atoms each carry one H", "note": "In r²SCAN+rVV10 the opening holds the atom 0.3 eV more tightly than the perfect sheet does, so getting away costs more than passing.", "r²SCAN+rVV10": 0.02, "HSE06+rVV10": 0.03, "rev-vdW-DF2": 0.02, "RPBE": 0.03}], "agreement": {"margin": 0.1, "all methods": {"on_each_member's_sign": {"agree": 8, "disagree": 0, "too_close_to_tell": 3}, "on_each_pair's_order": {"agree": 48, "disagree": 0, "too_close_to_tell": 7}}, "HSE06+rVV10 against r²SCAN+rVV10": {"on_each_member's_sign": {"agree": 8, "disagree": 0, "too_close_to_tell": 3}, "on_each_pair's_order": {"agree": 49, "disagree": 0, "too_close_to_tell": 6}, "mean_difference": 0.213, "mean_absolute_difference_as_percent_of_the_mean_size": 10.4, "mean_absolute_difference_in_changes_between_members_as_percent_of_their_mean_size": 11.4}, "rev-vdW-DF2 against r²SCAN+rVV10": {"on_each_member's_sign": {"agree": 8, "disagree": 0, "too_close_to_tell": 3}, "on_each_pair's_order": {"agree": 51, "disagree": 0, "too_close_to_tell": 4}, "mean_difference": -0.0318, "mean_absolute_difference_as_percent_of_the_mean_size": 4.0, "mean_absolute_difference_in_changes_between_members_as_percent_of_their_mean_size": 5.3}, "RPBE against r²SCAN+rVV10": {"on_each_member's_sign": {"agree": 8, "disagree": 0, "too_close_to_tell": 3}, "on_each_pair's_order": {"agree": 50, "disagree": 0, "too_close_to_tell": 5}, "mean_difference": -0.0309, "mean_absolute_difference_as_percent_of_the_mean_size": 9.5, "mean_absolute_difference_in_changes_between_members_as_percent_of_their_mean_size": 12.0}}}, {"quantity": "the atom's binding energy in the deepest minimum that was found at the opening with the sheet's atoms in their places, from the free atom (positive where it binds), in eV", "methods_and_checks": ["Plane-wave PAW DFT in our DFT code, on a neutral, free-standing sheet. r²SCAN+rVV10 (in TaS₂ and NbS₂, rev-vdW-DF2) relaxed the minima and paths, which the learned potential PET-MAD-S 1.6 proposed, and the other functionals are single points at its structures. The barriers are unchecked, as we found no measured one for a metal's passage through a known opening. Against related measurements, mostly on supported sheets or bulk crystals, r²SCAN+rVV10 missed two of our marks. Taking a top under the free atom's energy plus 0.3 eV as passable, it gave 4 of 5 reported outcomes (3 of them inferred with DFT's help), but not the only one that was blocked, Au at bilayer silica. For K on graphene it gave a binding 46% (0.46 eV) stronger, and a height just over 7% lower, than those on graphite, against marks of 25% and 7%. It met our marks on 6 bond lengths in graphene's holes (1.2% off on average; 4 are EXAFS fits of N-doped carbon powders) and on adatoms' sites and magnetism (5 of 6 right, but not Co's site). The search can miss a lower path or minimum. A second one, with other random starts and twice the effort, moved 5 of 58 random cases' barriers by over 0.1 eV: one down by 0.4 eV (53%), and four up by 8 to 14%. Another learned potential led DFT to a barrier over 0.1 eV lower in 2 of 27 (by 4 to 5%), and to such a deeper minimum in 1 of 28 (by 7% of its binding). Cells about twice as large moved 10 barriers by 0.05 eV on average (1.5% of their mean, but 45% of the smallest), and their binding energies by up to 7%, though the cases that depend most on the k-mesh weren't among them. In 4 cases VASP, on the same structures, differed by up to 0.02 eV in the barrier (at most 8%) and up to 0.13 eV in the binding energy (29% of that one)."], "members": [{"member": "a 21.8° tilt boundary of pentagons and heptagons, with B–B bonds", "r²SCAN+rVV10": 1.98, "HSE06+rVV10": 1.45, "rev-vdW-DF2": 1.84, "RPBE": 1.33}, {"member": "a 21.8° tilt boundary of pentagons and heptagons, with N–N bonds", "r²SCAN+rVV10": 1.39, "HSE06+rVV10": 1.07, "rev-vdW-DF2": 1.21, "RPBE": 0.57}, {"member": "no defect", "r²SCAN+rVV10": 1.29, "HSE06+rVV10": 0.99, "rev-vdW-DF2": 1.11, "RPBE": 0.48}, {"member": "a single B vacancy", "r²SCAN+rVV10": 5.91, "HSE06+rVV10": 5.51, "rev-vdW-DF2": 5.83, "RPBE": 4.97}, {"member": "a single B vacancy whose 3 rim atoms are replaced by O", "r²SCAN+rVV10": 1.32, "HSE06+rVV10": 1.01, "rev-vdW-DF2": 1.13, "RPBE": 0.51}, {"member": "a single N vacancy", "r²SCAN+rVV10": 5.09, "HSE06+rVV10": 4.55, "rev-vdW-DF2": 4.69, "RPBE": 3.82}, {"member": "a divacancy", "r²SCAN+rVV10": 6.36, "HSE06+rVV10": 5.77, "rev-vdW-DF2": 5.86, "RPBE": 4.88}, {"member": "a four-atom hole (one B and its three neighbours)", "r²SCAN+rVV10": 4.39, "HSE06+rVV10": 3.89, "rev-vdW-DF2": 3.88, "RPBE": 2.91}, {"member": "a four-atom hole (one N and its three neighbours)", "note": "The top is a crossing of two electronic states, and not a smooth saddle. Other functionals would put that crossing elsewhere, so their single points there are probably too low.", "r²SCAN+rVV10": 6.3, "HSE06+rVV10": 5.49, "rev-vdW-DF2": 4.92, "RPBE": 3.76}, {"member": "a four-atom hole (one N and its three neighbours) whose 6 rim atoms are replaced by O", "note": "In r²SCAN+rVV10 a minimum away from the opening lies 0.54 eV deeper.", "r²SCAN+rVV10": 0.81, "HSE06+rVV10": 0.41, "rev-vdW-DF2": 0.5, "RPBE": -0.28}, {"member": "a four-atom hole (one N and its three neighbours) whose 6 rim atoms each carry one H", "r²SCAN+rVV10": 1.37, "HSE06+rVV10": 1.01, "rev-vdW-DF2": 1.17, "RPBE": 0.51}, {"member": "a six-atom hole (one ring)", "r²SCAN+rVV10": 5.81, "HSE06+rVV10": 5.29, "rev-vdW-DF2": 5.56, "RPBE": 4.9}, {"member": "a six-atom hole (one ring) whose 6 rim atoms each carry one H", "r²SCAN+rVV10": 1.64, "HSE06+rVV10": 1.16, "rev-vdW-DF2": 1.35, "RPBE": 0.64}], "agreement": {"margin": 0.1, "all methods": {"on_each_member's_sign": {"agree": 12, "disagree": 1}, "on_each_pair's_order": {"agree": 64, "disagree": 2, "too_close_to_tell": 12}}, "HSE06+rVV10 against r²SCAN+rVV10": {"on_each_member's_sign": {"agree": 13, "disagree": 0}, "on_each_pair's_order": {"agree": 68, "disagree": 0, "too_close_to_tell": 10}, "mean_difference": -0.466, "mean_absolute_difference_as_percent_of_the_mean_size": 13.9, "mean_absolute_difference_in_changes_between_members_as_percent_of_their_mean_size": 6.2}, "rev-vdW-DF2 against r²SCAN+rVV10": {"on_each_member's_sign": {"agree": 13, "disagree": 0}, "on_each_pair's_order": {"agree": 67, "disagree": 2, "too_close_to_tell": 9}, "mean_difference": -0.355, "mean_absolute_difference_as_percent_of_the_mean_size": 10.6, "mean_absolute_difference_in_changes_between_members_as_percent_of_their_mean_size": 11.9}, "RPBE against r²SCAN+rVV10": {"on_each_member's_sign": {"agree": 12, "disagree": 1}, "on_each_pair's_order": {"agree": 64, "disagree": 2, "too_close_to_tell": 12}, "mean_difference": -1.13, "mean_absolute_difference_as_percent_of_the_mean_size": 33.6, "mean_absolute_difference_in_changes_between_members_as_percent_of_their_mean_size": 19.2}}}]}